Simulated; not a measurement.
{"fragment": "SiCl4", "formula": "SiCl4", "covered_by": "iPr-dad*, 1 in the cell, or 0.6 a nm²", "abbreviations": {"iPr-dad": "1,4-diisopropyl-1,4-diazabutadiene, C8H16N2"}, "face": "NiSi(111)", "about": "Part of a network of reactions for the thermal atomic layer deposition of NiSi on itself. The slab was cut from the crystal at rev-vdW-DF2's lattice (a = 5.156, b = 3.364, c = 5.600 Å), and is 8.2 Å thick, with its lowest 57% of atoms held and Ni and Si outermost. In rev-vdW-DF2 it had the lowest surface energy, by only 1 to 3%, of 39 endings of 9 low-index faces that aren't polar, each in its smallest cell, at chemical potentials midway between those of the film's equilibria with its two neighbouring solids. In rev-vdW-DF2's tests of this slab with Cl, CO and an adatom, a finer k-mesh than the energies' moved an energy of adsorption by up to 0.01 eV (0.8%), a wider cell (where the site was the same) by 0.009 eV (0.7%), and more held layers by 0.03 eV (2.3%), where the percentages are of those energies' mean size.", "method": "Plane-wave PAW DFT in our DFT code. rev-vdW-DF2 made the structures and vibrations, from starts that learned potentials proposed, and r²SCAN+rVV10, optB88-vdW and RPBE are single points on those structures. optB88-vdW is close kin to rev-vdW-DF2, so their agreement shows little. RPBE has no dispersion, so it binds large fragments too weakly, to the slab and to each other. A star marks what is adsorbed. Energies are electronic, with no zero-point energy unless they say so. PET-MAD ran with D3 dispersion. The slab is Ni56Si64, with its lowest 68 atoms held, in a cell of 1.54 nm² by 27.5 Å, with a dipole correction. Its k-mesh is 2×2 shifted for structures and 3×3 shifted for energies, which are extrapolated from a Gaussian smearing of 0.2 eV. Each energy had a search for lower electronic states. rev-vdW-DF2's also tested for a magnet, and the other methods have spin only where it found one. In a bond or a structure the slab's atoms are marked (s) and the layer's (l), and z is from the slab's highest atom under the layer alone. Atoms count as bonded within 1.22 times the sum of their covalent radii plus 0.1 Å, and hollows of different stacking aren't told apart. Wavenumbers are with the slab held still, so by the reduced mass the stretch of a bond to one of its atoms is too low, by up to about half where that atom is much the lighter. The layer is held still too, so the stretch of a heavy atom's bond to one of its light atoms can be several times too low. The layer's copies are spectators, and whatever the equation names is added to them. Every structure has that same count, which stay whole on the slab but are arranged anew, and its energy is taken against the layer alone, as its own search arranged it, which needn't be the lowest way. What is added can squeeze the spectators into the rest of a small cell, which can cost more than on a wide face at this coverage. Only a metal atom that is added, bare or in a complex, may bond to spectators, and not if one of its ligands is their like. Any other bond to one counts as another species, and so as another step. Whether such a layer would form, or last at a process's temperature, isn't tested here.", "the_layer_alone_in_rev-vdW-DF2": {"copies_by_their_bonds": {"C to 1 Si; N to 1 Si (×2)": 1}}, "known_errors": ["Against 9 binding energies of H, O and small molecules on Ru, Rh and Ir, derived from measurements, the mean absolute error was 0.33 eV (29% of the mean size) in rev-vdW-DF2, 0.49 (43%) in r²SCAN+rVV10, 0.33 (29%) in optB88-vdW and 0.29 (25%) in RPBE. In rev-vdW-DF2, all of them were too strong. RPBE's error is mostly that of NH₃ and two alkanes, which it binds too weakly or not at all. In rev-vdW-DF2, 7 differences between them of over 0.2 eV (0.61 on average) were 25% off, and 100% had the right sign. So rev-vdW-DF2 missed our pass mark (0.2 eV and 25%, with differences under 50% off and 85% right in sign). Trends between faces are barely tested. No measured case had a halogen, a precursor or a large ligand, or was on Mo or a compound.", "That check is of clean faces. Among spectators only two values were checked, water's binding among O on Ru and CO's barrier to burning among O on Rh (with 0.44 of a layer, against the measured 0.5), and the mean absolute error was 0.18 eV (20% of the mean size) in rev-vdW-DF2, 0.33 (37%) in r²SCAN+rVV10, 0.18 (21%) in optB88-vdW and 0.27 (30%) in RPBE. These are too few for a pass.", "A lower arrangement may exist. A fragment that is no step's reactant has seldom had such a start.", "Of 161 random states and tops on covered faces, a search twice as long from another seed found one lower by over 0.1 eV for 29 (18%), by 1.12 eV at most, and only a higher one for 25. It found one for 1 of the 2 that had none.", "In 14 random cases with no spin in the narrower cells, VASP's r²SCAN+rVV10 gave the saddles' heights over their two ends within 0.008 eV of this program's on average (1.0% of their mean size), and 0.04 eV at worst."], "search": "The learned potential PET-MAD relaxed 56 starts, and then 48 changes to the lowest. The starts brought the free molecule down onto the layer or into a hole in it, or took its poses from the clean face, so a lower form may lie behind a barrier. Another learned potential relaxed the lowest again. DFT relaxed 4 of the proposed structures.", "reaction": "SiCl4(g) → SiCl4*", "its_energy_eV": {"covered": {"rev-vdW-DF2": -0.5, "r²SCAN+rVV10": -0.52, "optB88-vdW": -0.66, "RPBE": 0.23, "range": "0.89 eV, 186% of their mean size (0.16 eV without RPBE)", "signs": "differ, but only by RPBE's"}, "clean": {"rev-vdW-DF2": -0.41, "r²SCAN+rVV10": -0.44, "optB88-vdW": -0.52, "RPBE": 0.24}}, "rise_from_the_clean_face_eV": {"rev-vdW-DF2": -0.1, "r²SCAN+rVV10": -0.08, "optB88-vdW": -0.14, "RPBE": -0.01, "range": "0.13 eV, of values near zero (0.06 eV without RPBE)", "signs": "too near zero to tell"}, "in_rev-vdW-DF2": {"bonded": "it lies clear of the slab", "bonded_on_the_clean_face": "no bond to the slab", "bonds_to_the_slab_Å": "none, and the nearest contact is 3.71 Å", "own_bonds_Å": {"Cl1–Si2": 2.04, "Si2–Cl3": 2.04, "Si2–Cl4": 2.04, "Si2–Cl5": 2.04}, "bader_charge_e": -0.06, "bader_charges_e": {"Cl1": -0.72, "Si2": 2.86, "Cl3": -0.73, "Cl4": -0.73, "Cl5": -0.73}, "work_function_eV": {"the_layer_alone": 3.88, "with_it": 3.95}, "wavenumbers_cm-1": "6 17 22 28 34 37 138 140 202 205 207 391 578 580 585", "to_the_nearest_spectators_Å": ["Cl3–H(l) 3.22"], "structure_Å": "Cl1 0.00 0.00 5.96; Si2 0.17 -0.25 3.94; Cl3 0.30 -2.24 3.52; Cl4 1.85 0.70 3.30; Cl5 -1.47 0.53 3.03; H(l) 1.69 -4.82 2.20"}, "notes": ["Some of the clean face's values are from a cell of another width."], "run_times": ["a search for a fragment's layers with the learned potential PET-MAD (276 atoms): 7,691 s on 16 vCPUs (AMD EPYC).", "anneals by molecular dynamics, and relaxations with a learned potential, and not DFT (146 atoms): 81 s on one shared H100.", "relaxations with a learned potential, and not DFT, 2 runs (146 to 151 atoms): 2 s each on one shared H100.", "rev-vdW-DF2 relaxation of a slab in our DFT code, 8 runs (146 to 151 atoms): 213 to 995 s each on 16 vCPUs (AMD EPYC, Intel Xeon).", "rev-vdW-DF2 single point on a slab in our DFT code, with a search for lower electronic states, 3 runs (146 to 151 atoms): 67 to 1,149 s each on 16 vCPUs (AMD EPYC, Intel Xeon).", "a search for a fragment's poses with the learned potential PET-MAD (125 atoms): 670 s on 16 vCPUs (AMD EPYC).", "a search for a fragment's poses among spectators with the learned potential PET-MAD (151 atoms): 471 s on 16 vCPUs (Intel Xeon).", "r²SCAN+rVV10 single point on a slab in our DFT code, with a search for lower electronic states, 2 runs (146 to 151 atoms): 316 to 491 s each on 16 vCPUs (AMD EPYC).", "optB88-vdW single point on a slab in our DFT code, with a search for lower electronic states, 2 runs (146 to 151 atoms): 95 to 128 s each on 16 vCPUs (AMD EPYC).", "RPBE single point on a slab in our DFT code, with a search for lower electronic states, 2 runs (146 to 151 atoms): 86 to 109 s each on 16 vCPUs (AMD EPYC).", "rev-vdW-DF2 force constants of an adsorbate by finite differences in our DFT code (151 atoms): 2,204 s on 16 vCPUs (Intel Xeon)."]}